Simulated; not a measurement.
{"formula": "Ni2Rh5Pt", "space_group": "I4/mmm", "property": "electric field gradients and quadrupole couplings", "method": {"name": "r²SCAN", "program": "our DFT code", "known_error": "These runs use our DFT code's usual PAW data, as the ground state did."}, "notes": ["The gradients are for atoms at rest. Vzz is the tensor's principal value of largest size. A coupling is the size of eQVzz/h, for the isotope's tabulated quadrupole moment Q (Stone, IAEA, INDC(NDS)-0833, 2021). A site's number counts its element's sites in the structure's order.", "Spin–orbit coupling is left out, which can move the gradients at and beside Pt. In our tests it moved some heavy elements' by next to nothing, and Bi's in Bi₂Se₃ by over half.", "We haven't compared a gradient at Pt with measurement, so the known error doesn't cover it.", "The gradients are those of the magnetic state, whose order, uneven filling of the orbitals or slight distortion can give a site a gradient or an asymmetry that the structure's symmetry forbids. Where it makes a site's atoms differ, the largest is given. An NQR line leaves out the hyperfine field of that order, which would split it.", "The remaining notes are on the crystal's structure and ground state.", "r²SCAN can give a metal moments that are too large, or that the real one lacks, and can choose the wrong order."], "caution": "Some of these results are doubtful; see the notes after them.", "values": {"sites": {"Ni": {"Vzz_1e21_V_per_m2": -0.68, "asymmetry": 0.18, "isotope": "61Ni", "quadrupole_coupling_size_MHz": 2.68, "highest_NQR_line_MHz": 1.35}, "Rh1": {"Vzz_1e21_V_per_m2": -0.34, "asymmetry": 0.0}, "Rh2": {"Vzz_1e21_V_per_m2": -1.0, "asymmetry": 0.17}, "Pt": {"Vzz_1e21_V_per_m2": -2.94, "asymmetry": 0.0, "Vzz_axis": "along c"}}}, "structure": {"cell": {"a": 5.312, "c": 7.563}, "sites": [["Ni", "4c", 0, 0.5, 0], ["Rh", "2a", 0, 0, 0], ["Rh", "8f", 0.25, 0.25, 0.25], ["Pt", "2b", 0, 0, 0.5]], "relaxed_in": "r²SCAN", "starting_structure": "a calculated one from the Alexandria database"}, "ground_state": {"method": "r²SCAN", "program": "our DFT code", "energy_above_hull_meV_per_atom": 34, "magnetic_order": "ferromagnetic"}, "notes_on_the_results": {"notes": ["By Löwdin's projections in our DFT code, Pt's d orbitals hold 8.88 electrons, and dxy + dx²−y² − (dxz + dyz)/2 − dz² is +0.05, with z along the axis of Vzz. These counts move charge from anions to cations, so they compare only between sites with like neighbours, and to about 0.03 electron. A positive imbalance makes Vzz more positive, but uneven p orbitals, which aren't counted, often outweigh it.", "The gradient at Pt is what is left of large parts that cancel.", "The gradient at Ni is less sure than the known error says. In our repeats of gradients over 0.3 × 10²¹ V/m² that passed our other checks, our DFT code's and VASP's sizes differed by over a quarter at 17 of 48 sites of Ni, against 4% of the sites of most other elements.", "At Ni, Rh1 and Rh2, a coarser mesh of k-points may change the gradient by up to a quarter, or by 0.04 × 10²¹ V/m² where it is small."]}, "run_times": {"this_property": ["Our DFT code, r²SCAN single point with electric field gradients (8 atoms, 3,888 k-points, spin-polarised): 2.0 min on 16 vCPUs (Intel Xeon).", "Our DFT code, r²SCAN single point with electric field gradients on a coarser k-mesh as a check, 3 runs (8 atoms, 12×12×12 k-mesh, spin-polarised): 94 s to 2.9 min each on 4 vCPUs (Intel Xeon), summing to 6.3 min.", "Our DFT code, r²SCAN search for the lowest filling of the orbitals with electric field gradients on a coarser k-mesh as a check (8 atoms, 12×12×12 k-mesh, spin-polarised): 3.1 min on 4 vCPUs (Intel Xeon).", "Our DFT code, r²SCAN single point (8 atoms, 800 k-points, spin-polarised): 1.8 min on 4 vCPUs (Intel Xeon).", "Together these used 77 vCPU-minutes."]}}